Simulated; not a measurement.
{"step": "cyclo[CH(CH3)CH2CH2CH2CH2]* → cyclo[C(CH3)CH2CH2CH2CH2]* + H*", "face": "Rh(211)", "about": "Part of a network of reactions for the thermal atomic layer deposition of Rh on itself. The slab was cut from the crystal at rev-vdW-DF2's lattice (a = 3.811 Å), and is 8.4 Å thick, with its lowest 50% of atoms held. It has (111) terraces three atoms wide, between (100) steps. In rev-vdW-DF2's tests of this slab with Cl, CO and an adatom, a finer k-mesh than the energies' moved an energy of adsorption by up to 0.02 eV (1.3%), a wider cell (where the site was the same) by 0.006 eV (0.4%), and more held layers by 0.03 eV (1.7%), where the percentages are of those energies' mean size. The clean slab has no moment in rev-vdW-DF2, but r²SCAN+rVV10 has a magnetic state that is 2 meV an atom lower, which isn't used.", "method": "Plane-wave PAW DFT in our DFT code. rev-vdW-DF2 made the structures and vibrations, from starts that learned potentials proposed, and r²SCAN+rVV10, optB88-vdW and RPBE are single points on those structures. optB88-vdW is close kin to rev-vdW-DF2, so their agreement shows little, and RPBE has no dispersion, so it binds large fragments too weakly. A star marks what is adsorbed. Each fragment is alone in its cell on a clean face, where a film that grows is crowded and rough. Energies are electronic, with no zero-point energy unless they say so. The slab is Rh72, with its lowest 36 atoms held, in a cell of 1.07 nm² by 27.5 Å, with a dipole correction. Its k-mesh is 2×2 shifted for structures and 3×3 for energies, which are extrapolated from a Gaussian smearing of 0.2 eV. Each energy had a search for lower electronic states. rev-vdW-DF2's also tested for a magnet, and the other methods have spin only where it found one. Wavenumbers are with the slab held still, so by the reduced mass the stretch of a bond to one of its atoms is too low, by up to about half where that atom is much the lighter. Reactants and products are each at their lowest found, and apart, from runs that aren't among those timed here. Free molecules and solids were relaxed in rev-vdW-DF2 too, in cells and meshes of their own, and each method has one cutoff for them and the slab. Atoms count as bonded within 1.22 times the sum of their covalent radii plus 0.1 Å, and hollows of different stacking aren't told apart.", "search": "The learned potential PET-MAD began 18 scans and 40 guesses with the bonds half made, and refined the lowest, which it also tried at 24 other places. Another learned potential climbed from 32 copies of the lowest tops. DFT tried 3 of the lowest paths, and a lower one may exist. Moves between sites and conformers are taken to be faster than the step. One calculator jumped between all these structures, which is the likely cause of any warning on its trajectory's energy.", "known_errors": ["Against 15 barriers of small molecules on Ru, Rh, Ir and NiAl, derived from measurements (three are those of functionals that match molecular beams, one of them RPBE), the mean absolute error was 0.41 eV (46% of the mean size) in rev-vdW-DF2, 0.50 (55%) in r²SCAN+rVV10, 0.35 (39%) in optB88-vdW and 0.16 (18%) in RPBE. On average rev-vdW-DF2 put the 7 from the gas 0.56 eV (77%) too low, the 5 splittings on the surface 0.29 eV (31%) too low and the 3 recombinations 0.28 eV (22%) too high. In rev-vdW-DF2, 29 differences between them of over 0.2 eV (0.87 on average) were 58% off, and 86% had the right sign. So rev-vdW-DF2 missed our pass mark (0.2 eV and 25%, with differences under 50% off and 85% right in sign). RPBE met it. Trends between faces are barely tested. No measured case had a halogen, a precursor or a large ligand, or was on Mo or a silicide.", "A random 162 steps were searched again on PET-MAD alone, about three times as hard and from another seed. In rev-vdW-DF2 its top was over 0.1 eV lower (about 14% of a typical barrier) in 24, and that much higher in 11. Only 10 of the lower ones were converged saddles that lead to the products, and those were at most 0.5 eV lower.", "As a test of the program alone, VASP made r²SCAN+rVV10 single points on the same structures for 1099 steps of smaller fragments without spin. Its barriers differed from our DFT code's by a mean 0.004 eV (0.6% of their mean size), and by at most 0.03."], "outcome": "The top is a saddle that was converged on DFT's forces, with a negative curvature along its mode. DFT relaxations from its two sides gave the structures before and after it. Those could stop at 0.05 eV/Å, so either may be a shelf and no true minimum.", "top_above_the_reactants_eV": {"rev-vdW-DF2": 0.36, "r²SCAN+rVV10": 0.31, "optB88-vdW": 0.51, "RPBE": 0.67, "range": "0.36 eV, 78% of their mean size (0.20 eV without RPBE)"}, "top_above_the_free_molecule_eV": {"rev-vdW-DF2": -0.48, "r²SCAN+rVV10": -0.78, "optB88-vdW": -0.43, "RPBE": 1.01, "range": "1.79 eV, 265% of their mean size (0.35 eV without RPBE)", "signs": "differ, but only by RPBE's"}, "reaction_energy_eV": {"rev-vdW-DF2": -0.28, "r²SCAN+rVV10": -0.41, "optB88-vdW": -0.13, "RPBE": 0.01, "range": "0.42 eV, 202% of their mean size (0.28 eV without RPBE)", "signs": "too near zero to tell"}, "rates": {"about": "By transition-state theory, at kT/h over the highest in free energy of the top and the two sides, with no tunnelling, diffusion or count of equivalent paths. Where two fragments meet, a constant is per site, and is to be multiplied by both coverages. The adsorbate's atoms vibrate harmonically on a rigid slab, with imaginary modes and those under 50 cm⁻¹ raised to that, which understates the entropy of what is loosely bound.", "°C": [200, 300, 400], "forward": {"rev-vdW-DF2_zero_point_change_to_the_top_eV": -0.15, "rev-vdW-DF2_prefactor_over_the_top_at_300_°C_per_s": "1.4e+12", "log10_rate_constant_per_s": {"rev-vdW-DF2": [9.8, 10.2, 10.6], "r²SCAN+rVV10": [10.4, 10.7, 11.0], "optB88-vdW": [8.2, 8.9, 9.4], "RPBE": [6.5, 7.5, 8.2], "range": [3.9, 3.2, 2.8], "range_without_RPBE": [2.2, 1.8, 1.6]}}, "backward": {"rev-vdW-DF2_zero_point_change_to_the_top_eV": 0.03, "rev-vdW-DF2_prefactor_over_the_top_at_300_°C_per_s": "4.4e+12", "log10_rate_constant_per_s": {"rev-vdW-DF2": [5.4, 6.7, 7.6], "r²SCAN+rVV10": [4.6, 6.0, 7.0], "optB88-vdW": [5.4, 6.7, 7.6], "RPBE": [5.2, 6.5, 7.4], "range": [0.8, 0.7, 0.6], "range_without_RPBE": [0.8, 0.7, 0.6]}}, "from_the_gas": {"about": "Of an ideal gas that is trapped at every collision, and then either leaves or takes this step, on 15 sites a nm².", "collisions_per_site_and_s_at_10_Pa": [8800.0, 8000.0, 7400.0], "log10_chance_per_collision": {"rev-vdW-DF2": [0.0, -0.1, -0.2], "r²SCAN+rVV10": [0.0, 0.0, 0.0], "optB88-vdW": [0.0, -0.1, -0.4], "RPBE": [-13.9, -12.2, -11.0], "range": [13.9, 12.2, 11.0], "range_without_RPBE": [0.0, 0.1, 0.4]}}}, "in_rev-vdW-DF2": {"apart": {"cyclo[CH(CH3)CH2CH2CH2CH2]*": "no bond to the slab", "cyclo[C(CH3)CH2CH2CH2CH2]*": "C to 1 Rh (×2); H to 1 Rh", "H*": "H to 2 Rh"}, "along_the_path": {"before": {"eV_against_the_top_on_the_structures_mesh": -0.28, "parting_C5–H6_Å": 1.12, "bonded": "no bond to the slab"}, "top": {"eV_against_the_top_on_the_structures_mesh": 0.0, "parting_C5–H6_Å": 1.46, "bonded": "C to 1 Rh (×2); H to 2 Rh; H to 1 Rh"}, "after": {"eV_against_the_top_on_the_structures_mesh": -0.35, "parting_C5–H6_Å": 2.3, "bonded": "C to 1 Rh (×2); H to 2 Rh; H to 1 Rh"}}, "at_the_top": {"bonds_to_the_slab_Å": {"C5–Rh(s)": [2.25], "H6–Rh(s)": [1.74, 2.0], "C16–Rh(s)": [2.38], "H18–Rh(s)": [1.86]}, "own_bonds_Å": {"C1–C5": 1.52, "C5–C7": 1.54, "C7–C10": 1.53, "C10–C13": 1.53, "C5–C16": 1.53, "C13–C16": 1.54, "C16–H18": 1.18}, "bader_charge_e": 0.1, "bader_charges_e": {"C1": 0.02, "C5": -0.08, "C7": 0.03, "C10": 0.03, "C13": 0.05, "C16": -0.03}, "work_function_eV": {"clean": 5.15, "with_it": 4.05}, "d_band_centre_of_the_bonded_atoms_when_clean_eV": -1.73, "largest_move_of_a_slab_atom_Å": 0.16, "wavenumbers_cm-1": "698i 48 58 71 124 169 231 246 260 313 363 432 538 591 707 728 800 819 844 891 899 963 985 1011 1027 1076 1119 1128 1160 1193 1211 1217 1257 1276 1299 1346 1386 1394 1406 1412 1434 1490 1517 2167 2630 2848 2903 2929 2933 2942 2966 2983 2997 3002", "structure_Å": "C1 0.00 0.00 2.25; H2 0.64 0.77 1.79; H3 0.16 0.01 3.34; H4 0.34 -0.98 1.86; C5 -1.47 0.25 1.95; H6 -1.31 0.57 0.54; C7 -1.99 1.61 2.44; H8 -1.39 1.91 3.32; H9 -1.88 2.41 1.68; C10 -3.44 1.37 2.86; H11 -3.82 2.12 3.56; H12 -4.12 1.43 1.97; C13 -3.43 -0.05 3.42; H14 -3.03 -0.04 4.45; H15 -4.42 -0.52 3.45; C16 -2.43 -0.81 2.52; H17 -1.88 -1.62 3.03; H18 -3.08 -1.41 1.75; Rh(s) -2.41 -0.73 0.15; Rh(s) -1.00 1.00 -1.39"}}, "notes": ["In RPBE the reactant lies above the free molecule at this structure, so that method's rates here mean little.", "No barrier was sought between the gas and its adsorbed state."], "run_times": ["a search for a fragment's poses with the learned potential PET-MAD (90 atoms): 1,029 s on 16 vCPUs (Intel Xeon).", "a search for a step's saddles with the learned potential PET-MAD (90 atoms): 1,538 s on 16 vCPUs (Intel Xeon).", "rev-vdW-DF2 search for a saddle and its ends in our DFT code, with the learned potential PET-MAD choosing the steps (90 atoms): 1,053 s on 16 vCPUs (Intel Xeon).", "rev-vdW-DF2 relaxation of a slab in our DFT code (72 atoms): 34 s on 16 vCPUs (AMD EPYC).", "rev-vdW-DF2 single point on a slab in our DFT code, with a search for lower electronic states, 3 runs (72 to 90 atoms): 21 to 493 s each on 16 vCPUs (AMD EPYC, Intel Xeon).", "r²SCAN+rVV10 single point on a slab in our DFT code, with a search for lower electronic states, 2 runs (72 to 90 atoms): 139 to 260 s each on 16 vCPUs (AMD EPYC, Intel Xeon).", "optB88-vdW single point on a slab in our DFT code, with a search for lower electronic states, 2 runs (72 to 90 atoms): 38 to 62 s each on 16 vCPUs (AMD EPYC).", "RPBE single point on a slab in our DFT code, with a search for lower electronic states, 2 runs (72 to 90 atoms): 29 to 51 s each on 16 vCPUs (AMD EPYC).", "searches for saddles and their ends with a learned potential, and not DFT (90 atoms): 28 s on one shared H100.", "rev-vdW-DF2 force constants of an adsorbate by finite differences in our DFT code, 3 runs (90 atoms): 1,019 to 1,539 s each on 16 vCPUs (AMD EPYC, Intel Xeon)."]}